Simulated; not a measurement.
{"title": "Selective deposition: Mo(CO)₆ [hexacarbonylmolybdenum] on a layer of the inhibitor PhNMe₂ [N,N-dimethylaniline] on bare TiN(100)", "layer": {"each_molecule_binds_by": "PhNMe₂ → C₈H₁₀N* + ½ H₂", "molecules_in_the_full_cell": 4, "molecules_per_nm2": 2.2, "note": "The layer is taken as given here, whether or not it would form and last at a process's temperature."}, "notation": "A star marks what is bound to the surface, and an inhibitor's group is written as its formula in square brackets.", "series": [{"series": "Selective deposition: Mo(CO)₆ [hexacarbonylmolybdenum] on a layer of PhNMe₂ [N,N-dimethylaniline] on each surface", "what_changes": "the surface"}, {"series": "Selective deposition: each precursor on a layer of PhNMe₂ [N,N-dimethylaniline] on bare TiN(100)", "what_changes": "the precursor"}, {"series": "Selective deposition: Mo(CO)₆ [hexacarbonylmolybdenum] on a layer of each inhibitor on bare TiN(100)", "what_changes": "the inhibitor"}], "method": {"slab": "The slab was cut from the bulk crystal, with 4 atomic layers. The lowest 2 are held at the bulk's places. Its pattern was then repeated in a wider cell. Learned potentials proposed the layer's packing. For this record DFT relaxed all but the 80 held atoms of the slab's 236 (Ti₈₀C₃₂H₄₀N₈₄), in a periodic cell of 13.36 by 13.36 Å at 90° (1.78 nm²) that is 30 Å high. Those atoms and that height are the full layer's.", "dft": "Plane-wave PAW DFT, with a cutoff of 540 eV (around which the plane waves fade out), a 2×2 mesh of k-points shifted from Γ by 0.5 and 0.5 of a step, Gaussian smearing of 0.2 eV and a dipole correction. Each gas is one molecule in a box, at the same cutoff. Structures were converged on r²SCAN+rVV10's own forces, to 0.05 eV/Å, or at worst 0.1, unless a doubt says otherwise, by our optimiser, in which a learned potential only chooses the next point. Each energy is then a single point with a search for lower electronic states, magnetic ones included. The values in optB88-vdW and rev-vdW-DF2 are such single points on r²SCAN+rVV10's structures, and not those methods' own minima or saddles.", "search": "The structures were proposed by the potential PET-MAD (PET-MAD-S 1.6, learned from r²SCAN without spin), with D3(BJ) added. For binding, the whole precursor was dropped on the layer from up to 22 starts, and the lowest were briefly annealed with the layer. A reaction's own start counts as bound too, unless the potential's way in to it has a hump that would hinder it. A lower start behind such a hump is noted, or listed as a reaction if it binds by over 1.8 eV. Each search's energies count from the lowest, in DFT, of a few forms of the layer alone, among them any lower one that it had itself made. These reactions were searched, unless a note says otherwise: the sort that is fastest on the clean face and up to two others, at the roomiest places that the layer leaves, and the likeliest of a few sorts of attack on the inhibitor. For each, the precursor was lowered into the layer from up to 22 starts, held with its bonds half made, and annealed. The lowest structures were climbed to saddles, or scanned along those bonds. Where the top was low, the precursor was also drawn back out by stages, to look for a higher point on its way in. DFT then converged the best path's top and its products, but didn't follow the path between them. A saddle has a negative curvature in DFT along the reacting bonds, and may have soft unstable motions besides. Where none was reached, the top is a structure that springs held, without the springs' energy, which can lie above or below the true saddle. Where the way in has a top too, the values are for the one whose free energy at 500 K is estimated to be higher, and each rate takes whichever is higher by its own method and temperature. A second learned potential also annealed some of the best structures, and its structure is used where DFT found that clearly lower. A lower pose or path, or another reaction altogether, may exist.", "states": "All of these are r²SCAN+rVV10's, unless a key names another method. An atom's number is its place in the cell, and a bonded neighbour is any atom within about 1.3 times the sum of the covalent radii, which at a saddle can be a mere contact. Energies count from the surface before the step, with any arriving gas far away. The dipole is the whole cell's, and is positive where its positive end is on top. The room above a site is the mean distance to the inhibitors' nearest heavy atom from points 1.5, 3 and 4.5 Å above it, each counted up to 6 Å.", "rates": "Rates are by transition-state theory, from each named method's energies on r²SCAN+rVV10's structures, with a value for each temperature. The spread is the range of the methods' logarithms. rev-vdW-DF2 and optB88-vdW are close kin, so their agreement shows little. Gases are ideal, with their translation, rigid rotation, symmetry number and spin. Estimated vibrations come from a rule of ours, which turns a gas's rigid motions into soft vibrations and is fitted to calculated ones, so their prefactors are only typical ones. On 919 calculated states, most of them outside that fit, it misses the free energy's thermal part by 12% on average (about 13-fold in a rate at 280 °C), and by far more with bulky ligands, so it's shifted to match a like calculated state where there is one. For a bulky precursor that is bonded or reacting on an insulator's layer, that shift instead comes from fits of ours to how tightly its structure is held, made on about 4,000 calculated states. With each face left out in turn, they miss those states' thermal part by 5% on average (about threefold in a rate at 250 °C). They're less sure in the most crowded states, and at a top that is no saddle. On a conductor's layer the same fits are used, and are less sure, since they were made on insulators. They're corrected there by half of their mean miss on the clean face, for that precursor or else for others. Every site is taken to cover 0.2 nm², to match the calculated one, to ignore its neighbours and to trap each molecule that strikes it while it's empty. Desorption follows from that by detailed balance. “At once” marks a constant over kT/h, about 10¹³ s⁻¹, where this theory fails and no spread is given. Tunnelling, other conformers and a weakly bound molecule's free gliding are left out, so the spread isn't the whole error. These are single steps on an ideal face, and not rates of growth."}, "known_errors": ["This method's transition states missed our check against measurements: r²SCAN+rVV10 put 18 of 19, mostly of small molecules on silicon and metals, lower against the gas than experiments do, and was off by 0.38 eV on average (76% of their mean size, or 3.7 decades in a rate at 250 °C), and rev-vdW-DF2 by 0.30 eV (59%). A second check judged r²SCAN+rVV10's mean errors by pass marks that we fixed beforehand. Its measurements are mostly of small molecules, and its desorptions mostly of weakly bound ones, near 200 K. The 55 free-energy barriers to desorption from metals were 22% off, mostly too high, which passes, but is no better than guessing one value for all (rev-vdW-DF2 was 30% off, mostly too low, and misses). Without Au and Ag r²SCAN+rVV10's error is 32%, which would miss. The 31 on bare oxides and graphite were 18% off, which passes (rev-vdW-DF2 was 29% off, and misses). The 20 prefactors of desorption were 1.5 decades off, mostly too high, which only just passes, but is no better than guessing one value for all. The 16 free-energy barriers to a first reaction on metals were 26% off, mostly too low, which misses (rev-vdW-DF2 was 26% off, mostly too low, and misses). The 14 free-energy barriers to a layer's decomposition on metals were 51% off, mostly too high, which misses, and is no better than guessing one value for all (rev-vdW-DF2 was 50% off, and misses). The worst was four times too high, in a perfect layer that left its fragments no free site, and 3 more layers gave no value. The 10 chances that a precursor reacts at a collision were 4.2 decades off, too high in 8, which misses, and is no better than guessing one value for all (rev-vdW-DF2 was 4.0 decades off, too high in 8, and misses). About half of those references are our estimates from the dose that saturates a face, whereas the calculation is for its best site. The 12 chances that H₂ or CH₄ reacts at a collision with a metal were 1.6 decades off, too high in 12, which passes (rev-vdW-DF2 was 1.0 decades off, too high in 10, and passes). The 43 full layers' densities were 27% off, which misses. On metals the outcome was right for 42 of 43 molecules that react on heating, and 18 of 27 that leave whole, which misses. Another 5 of its slowest cases hadn't ended. No rate was checked for a precursor of Mo, Ru or Hf, on a native oxide, or for any precursor on a layer.", "The layer is one packing in a small periodic cell, on an ideal slab, and a missing molecule repeats in every cell. A real layer has a range of gaps, and boundaries and dirt, and can spread aside to make room. A co-reactant can also change it, as by hydrolysing a silane's remaining ligands. So these numbers don't say whether a real film grows. No barrier in a layer has been checked against a measurement.", "Forty cases on layers were searched again, from another seed and with twice the effort. In r²SCAN+rVV10, 76 bound states moved by 0.06 eV on average (5% of the binding), and three were lower by 0.2 to 0.9 eV. 126 reactions' tops moved by 0.15 eV (13% of their mean distance from the gas's level): 12 were lower by 0.2 to 1.3 eV, and 14 higher by 0.2 to 1.0. So the fastest rate at 250 °C moved over a hundredfold on 17 of 75 faces. Both searches share their potentials and their rules for sites, and can miss the same path.", "Outside the rates, energies are electronic ones, extrapolated to no smearing, with no zero-point, thermal or entropy terms and no spin–orbit coupling. They hold for this slab and coverage, and the slab's size wasn't varied for this case.", "These are calculated steps on ideal slabs, and no forecast of whether or where a film grows, even where the methods agree. A rule that we built on such steps called 22 of 50 published cases of selective deposition rightly (44%), where always saying “no selectivity” gets 25."], "on_the_full_layer": {"the_layer_alone": {"room_above_the_roomiest_site_Å": 2.8, "work_function_eV": 2.99, "dipole_e_Å": -0.47}, "binding": {"value": {"quantity": "adsorption energy of the whole precursor, which is negative where it binds", "eV": {"r²SCAN+rVV10": -0.51, "optB88-vdW": -0.6, "rev-vdW-DF2": -0.4}, "agreement": "The slab's 3 methods with dispersion agree on the sign, and span 0.20 eV, or 39% of r²SCAN+rVV10's value."}, "held_by": "no bond or hydrogen bond, going by distances", "shortest_distances_Å": {"its O to an inhibitor's H": 2.64}, "height_of_its_Mo_above_the_undisturbed_layer's_highest_heavy_atom_Å": 2.7, "bader_charge_of_the_bound_molecule_e": -0.04}, "reactions": [{"sort": "scission of its Mo–CO bond", "equation": "Mo(CO)₆ → Mo(CO)₅* + CO*", "outcome": "Its products didn't keep their bonds as DFT relaxed them."}], "not_searched": ["No attack on the inhibitor was searched, since none of the usual sorts suits it and this precursor.", "The clean face's reaction Mo(CO)₆ → MoC₆O₆*, with new covalent bonds wasn't searched here."], "rates": {"celsius": [150, 250, 350], "gas_pressure_Pa": 10, "log10_collisions_with_a_site_per_second": [4.2, 4.2, 4.1], "the_whole_molecule": {"vibrations": "estimated", "entropy_of_adsorption_J_per_mol_K_at_250_C_and_1_bar": -162, "desorption": {"log10_prefactor_per_second_at_250_C": 16.4, "arrhenius_activation_energy_eV_at_250_C": {"r²SCAN+rVV10": 0.4, "optB88-vdW": 0.49}, "log10_rate_constant_per_second": {"r²SCAN+rVV10": [11.7, 12.6, "at once"], "rev-vdW-DF2": ["at once", "at once", "at once"], "optB88-vdW": [10.6, 11.7, 12.4]}}, "log10_share_of_sites_taken_if_it_did_not_react": {"r²SCAN+rVV10": [-7.5, -8.4, -9.1], "rev-vdW-DF2": [-8.8, -9.5, -10.0], "optB88-vdW": [-6.4, -7.6, -8.3], "spread": [2.4, 1.9, 1.7]}}}, "notes_on_the_results": {"doubts": ["No reaction with lasting products was found, which doesn't show that there is none."]}}, "on_the_layer_with_one_molecule_missing": {"doubts": ["Some of these results are doubtful; see the notes after them."], "the_layer_alone": {"room_above_the_roomiest_site_Å": 4.4, "work_function_eV": 2.96, "dipole_e_Å": -0.42}, "binding": {"doubts": ["Some of these results are doubtful; see the notes after them."], "value": {"quantity": "adsorption energy of the whole precursor, which is negative where it binds", "eV": {"r²SCAN+rVV10": -1.69, "optB88-vdW": -1.54, "rev-vdW-DF2": -1.16}, "agreement": "The slab's 3 methods with dispersion agree on the sign, and span 0.53 eV, or 31% of r²SCAN+rVV10's value."}, "held_by": "bonding of its C to the face's Ti and bonding of its O to the face's Ti", "shortest_distances_Å": {"its O to the face's Ti": 2.11, "its C to the face's Ti": 2.14}, "height_of_its_Mo_above_the_undisturbed_layer's_highest_heavy_atom_Å": -1.2, "bader_charge_of_the_bound_molecule_e": -1.29, "notes": ["optB88-vdW's values are less sure, since the program warned of the bound precursor and the layer alone (density in vacuum).", "rev-vdW-DF2's values are less sure, since the program warned of the bound precursor and the layer alone (density in vacuum)."], "notes_on_the_results": {"doubts": ["The program warned of the electronic state or energy of the bound precursor (density in vacuum)."]}}, "reactions": [{"sort": "scission of its Mo–CO bond", "equation": "Mo(CO)₆ → Mo(CO)₅* + CO*", "outcome": "Its products didn't keep their bonds as DFT relaxed them."}], "not_searched": ["No attack on the inhibitor was searched, since none of the usual sorts suits it and this precursor.", "The clean face's reaction Mo(CO)₆ → MoC₆O₆*, with new covalent bonds wasn't searched here."], "rates": {"celsius": [150, 250, 350], "gas_pressure_Pa": 10, "log10_collisions_with_a_site_per_second": [4.2, 4.2, 4.1], "the_whole_molecule": {"vibrations": "estimated", "entropy_of_adsorption_J_per_mol_K_at_250_C_and_1_bar": -208, "desorption": {"log10_prefactor_per_second_at_250_C": 18.8, "arrhenius_activation_energy_eV_at_250_C": {"r²SCAN+rVV10": 1.6, "rev-vdW-DF2": 1.08, "optB88-vdW": 1.45}, "log10_rate_constant_per_second": {"r²SCAN+rVV10": [-0.4, 3.3, 5.8], "rev-vdW-DF2": [5.9, 8.4, 10.1], "optB88-vdW": [1.4, 4.8, 7.0], "spread": [6.3, 5.1, 4.3]}}, "log10_share_of_sites_taken_if_it_did_not_react": {"r²SCAN+rVV10": [0.0, -0.1, -1.7], "rev-vdW-DF2": [-1.7, -4.3, -5.9], "optB88-vdW": [0.0, -0.7, -2.9], "spread": [1.7, 4.2, 4.2]}}}, "notes_on_the_results": {"doubts": ["The program warned of the electronic state or energy of the layer alone (density in vacuum).", "No reaction with lasting products was found, which doesn't show that there is none."]}}, "run_times": ["annealing of the layer with the learned potential PET-MAD and D3(BJ), 2 runs (217 to 236 atoms): 535 to 556 s each on 16 vCPUs (AMD EPYC).", "search for the precursor's poses on the layer with the learned potential PET-MAD and D3(BJ), 2 runs (230 to 249 atoms): 919 to 1,029 s each on 16 vCPUs (AMD EPYC, Intel Xeon).", "search for the precursor's reaction in the layer with the learned potential PET-MAD and D3(BJ), 2 runs (230 to 249 atoms): 2,131 to 5,076 s each on 16 vCPUs (Intel Xeon).", "r²SCAN+rVV10 relaxation of a molecule in the DFT code, with the learned potential PET-MAD choosing the steps (13 atoms): 85 s on 8 vCPUs (AMD EPYC).", "r²SCAN+rVV10 single point of a molecule in the DFT code, with a search for lower electronic states (13 atoms): 46 s on 8 vCPUs (AMD EPYC).", "r²SCAN+rVV10 relaxation, with the learned potential PET-MAD choosing the steps, 3 runs (249 atoms): 461 to 946 s each on 32 vCPUs (AMD EPYC, Intel Xeon).", "anneals by molecular dynamics, and relaxations with a learned potential, and not DFT, 2 runs (230 to 249 atoms): 118 to 179 s each on one shared H100.", "r²SCAN+rVV10 single point, with a search for lower electronic states (249 atoms): 604 s on 32 vCPUs (AMD EPYC).", "r²SCAN+rVV10 relaxation, with the learned potential PET-MAD choosing the steps, 5 runs (217 to 236 atoms): 99 to 945 s each on 16 vCPUs (AMD EPYC, Intel Xeon).", "r²SCAN+rVV10 single point, with a search for lower electronic states, 3 runs (217 to 236 atoms): 1,271 to 2,878 s each on 16 vCPUs (AMD EPYC, Intel Xeon).", "rev-vdW-DF2 single point, with a search for lower electronic states, 3 runs (217 to 236 atoms): 504 to 754 s each on 16 vCPUs (AMD EPYC, Intel Xeon).", "optB88-vdW single point, with a search for lower electronic states, 3 runs (217 to 236 atoms): 765 to 857 s each on 16 vCPUs (AMD EPYC, Intel Xeon).", "rev-vdW-DF2 single point of a molecule in the DFT code, with a search for lower electronic states (13 atoms): 25 s on 8 vCPUs (AMD EPYC).", "optB88-vdW single point of a molecule in the DFT code, with a search for lower electronic states (13 atoms): 25 s on 8 vCPUs (AMD EPYC).", "rev-vdW-DF2 single point, with a search for lower electronic states (249 atoms): 464 s on 32 vCPUs (Intel Xeon).", "optB88-vdW single point, with a search for lower electronic states (249 atoms): 543 s on 32 vCPUs (AMD EPYC)."]}